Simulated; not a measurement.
{"material": "amorphous SiO₂/largely crystalline HfO₂ with an oxide layer of 75% Sr and 25% Nd", "family": "dipole layers between amorphous silica and largely crystalline hafnia", "design": {"dopant": "Nd", "codopant": "Sr", "share": 75}, "added_cations_1e14_per_cm2": {"Nd": 1.81, "Sr": 5.44}, "method": "Learned potentials made this structure. NEP89 quenched the two films, and PET-MAD relaxed them, and then, with every mass set to 25 u, melted the middle of the stack at 5000 K, held it at 3200 K for 4.5 ps, cooled it to 1400 K in 9 ps and then to 100 K, and relaxed it. r²SCAN in our DFT code at 500 eV (PAW, Γ point, dipole correction) then relaxed it for up to 12 steps, towards 0.12 eV/Å. Atoms tagged 0 stayed where the potentials put them, and those tagged 2 moved as one body. The undoped stacks' and crystalline oxides' values were calculated beforehand in our DFT code, with the same PAW files. A threshold shift is the vacuum step of a blank, which is the same stack with a layer of HfO₂, less this stack's. The learned potential is poor for open 4f shells, so it melted La in place of Nd, and only the DFT relaxation tells the two apart. There Nd is trivalent, with its 4f electrons held in the core, so their levels are left out of the gap.", "check_against_measurements": "This method missed its check: for six elements, differences between mean shifts were 0.32 V off, where 0.25 was allowed and predicting no change gives 0.44. That supports a large change's direction, and not its size. The other quantities are unchecked. No measured shift was compared for Nd. Measured with Sr alone, in other stacks: the most negative of five caps of unknown dose (Kirsch et al., Applied Physics Letters, 2008), whose shifts were 0.25 to 0.6 V in size (Sivasubramani et al., VLSI Symposium 2007).", "limits": "There is no silicon channel, gate metal or fixed charge, and the layer was put at the interface by hand. The potentials have no explicit long-range electrostatics. PET-MAD's energies favour large dipoles more than r²SCAN's do, so it probably exaggerates differences between layers. The slab's free faces can set its gap. The melt's height is fixed by an assumed volume for each oxide, which the added thickness mostly repeats.", "note": "This is one small glass. Its step scatters from glass to glass by 0.6 to 1.2 V, depending on the layer, so only the mean of many is a prediction. A state's shares are as our DFT code divides it among the atoms, and another division would give other shares.", "caution": "Some of these results are doubtful; see the notes after them.", "zero_of_the_shifts": "The blank only adds HfO₂ to HfO₂, which should shift nothing, yet its vacuum step lies 0.26 ± 0.05 V from that of the stack with no layer, for an unknown cause. So the zero of these shifts is unsure by about that much, and those from the blank were mostly more negative than the measured ones.", "threshold_shift_of_all_cells_V": {"mean": -0.955, "standard_error": 0.083, "cells": 128, "mean_from_the_stack_with_no_layer": -0.69}, "r2SCAN": {"vacuum_step_hafnia_less_silica_eV": 0.38, "slab_gap_eV": 3.892, "highest_filled_state_shares": {"O": 0.94, "Si": 0.0, "Hf": 0.03, "Sr": 0.03, "Nd": 0.0}, "lowest_empty_state_shares": {"O": 0.69, "Si": 0.28, "Hf": 0.0, "Sr": 0.02, "Nd": 0.0}, "threshold_shift_V": -2.024, "largest_force_left_eV_per_angstrom": 0.096, "dopants": {"Nd": {"effective_coordination_number": 5.08, "oxygen_bond_angstrom": 2.385, "share_of_its_oxygens_on_Si": 0.2, "share_of_its_oxygens_on_Hf": 0.8}, "Sr": {"effective_coordination_number": 5.15, "oxygen_bond_angstrom": 2.561, "share_of_its_oxygens_on_Si": 0.33, "share_of_its_oxygens_on_Hf": 0.82}}, "Si_O_Si_bridges": 44, "oxygens_on_one_Si": 8, "O_O_bonds": 0}, "structure_from_the_learned_potentials": {"cell_angstrom": [10.5, 10.5, 29.0], "elements": "O O O O O O Si Si Si O O O Si O Si Si Si Si O O O O O Si O O O Si O O Si O O O Si O O O Si O O Si O O O O O Si Si O Si O O O O O Si O O Si O Si O Si Si Si O O Si O O O O Hf Hf O Hf Hf O O Hf O O O Hf O O O O O O O Hf O Hf O O O O O Hf Hf O O O Hf Hf Hf O Hf O Hf O O O Hf O Hf O O O O O Hf O O O O O Hf O O Hf O Hf O O O Hf O O Hf Hf O O Sr Sr O O O O Nd Sr O O O Sr O Nd Sr Sr", "tags": "11001100000011010001100001110101101101101100000100001011100001010101011112222112122221212122212121222122211211112112121221211112221211111111221211111111111111111", "positions_angstrom": [[8.64, 6.916, 12.274], [3.903, 7.475, 10.638], [2.245, 6.961, 5.832], [9.739, 0.756, 5.045], [1.214, 1.082, 11.038], [7.601, 10.239, 9.458], [4.377, 3.445, 6.613], [8.325, 4.834, 6.394], [2.793, 5.748, 6.76], [3.972, 4.904, 5.981], [1.731, 2.239, 8.684], [9.006, 8.667, 5.373], [5.405, 10.045, 12.049], [4.248, 9.036, 12.621], [6.05, 4.673, 8.622], [8.603, 0.772, 10.287], [5.438, 9.182, 6.45], [8.047, 7.608, 6.17], [8.058, 1.578, 6.816], [0.629, 3.637, 10.501], [2.779, 5.17, 10.301], [2.16, 9.079, 7.583], [0.265, 2.458, 6.622], [9.608, 6.411, 8.405], [4.755, 3.789, 8.174], [6.881, 4.036, 9.857], [5.852, 6.898, 12.375], [0.545, 10.084, 11.192], [3.973, 8.956, 5.774], [8.696, 4.312, 11.735], [6.451, 1.424, 6.694], [7.696, 1.89, 10.994], [6.953, 6.446, 15.041], [10.213, 9.863, 7.252], [9.447, 5.758, 11.541], [0.542, 5.733, 11.857], [1.187, 9.284, 5.175], [5.414, 5.983, 9.335], [6.301, 1.979, 13.493], [9.506, 5.06, 7.506], [9.218, 6.157, 9.931], [1.669, 4.568, 11.393], [5.422, 9.258, 8.093], [1.712, 4.614, 7.232], [3.032, 2.526, 6.5], [6.487, 8.022, 6.043], [5.645, 2.652, 5.982], [3.769, 6.248, 9.612], [9.346, 2.083, 5.956], [3.34, 6.514, 8.073], [2.411, 8.58, 6.047], [6.914, 4.845, 7.24], [9.428, 10.408, 11.383], [8.411, 7.38, 7.779], [0.632, 9.384, 9.729], [3.304, 6.599, 13.156], [0.701, 2.143, 9.921], [0.404, 7.352, 8.176], [8.251, 6.157, 5.457], [1.647, 2.975, 7.254], [6.047, 0.08, 5.89], [4.333, 7.417, 12.257], [5.942, 1.275, 8.227], [7.393, 3.455, 11.29], [10.173, 9.781, 5.631], [5.984, 10.43, 9.094], [8.738, 3.546, 5.472], [5.264, 1.003, 12.696], [0.667, 8.96, 8.196], [6.366, 3.368, 12.569], [9.726, 1.596, 9.422], [5.685, 2.107, 14.998], [7.564, 5.505, 17.869], [2.032, 4.516, 22.422], [9.029, 4.51, 22.428], [0.28, 0.375, 22.131], [0.285, 7.1, 23.524], [7.353, 9.715, 19.115], [5.502, 10.1, 20.262], [7.283, 5.625, 22.144], [0.992, 3.57, 16.49], [7.283, 0.376, 22.138], [5.534, 5.956, 23.955], [0.264, 3.096, 21.94], [3.781, 1.847, 23.523], [0.26, 4.921, 17.871], [2.03, 0.707, 23.941], [5.563, 4.929, 20.219], [5.529, 3.144, 23.908], [6.384, 9.251, 14.836], [2.04, 8.4, 23.887], [3.799, 8.349, 21.935], [0.276, 1.848, 23.523], [2.203, 2.18, 15.666], [3.79, 7.102, 23.523], [1.353, 7.054, 19.118], [9.036, 8.397, 23.901], [9.075, 8.165, 14.769], [2.036, 5.96, 23.947], [2.024, 3.146, 23.89], [5.536, 9.762, 22.419], [0.065, 8.65, 19.572], [9.032, 0.702, 23.948], [3.785, 0.376, 22.129], [5.54, 8.398, 23.898], [9.889, 9.172, 16.365], [7.354, 7.852, 13.721], [5.535, 4.511, 22.431], [0.989, 10.122, 15.412], [3.77, 5.807, 19.766], [2.088, 4.766, 20.352], [7.468, 6.066, 19.698], [5.527, 0.701, 23.946], [0.723, 9.721, 17.969], [1.894, 9.628, 20.329], [7.279, 1.848, 23.53], [7.601, 1.207, 19.082], [9.031, 9.761, 22.421], [3.884, 7.628, 18.885], [9.038, 5.954, 23.952], [3.789, 3.097, 21.942], [3.186, 7.772, 16.056], [3.787, 5.624, 22.138], [1.902, 0.637, 16.992], [3.506, 0.248, 18.117], [9.025, 4.419, 20.292], [0.84, 2.045, 17.911], [9.023, 3.145, 23.906], [7.277, 3.095, 21.945], [2.034, 9.766, 22.415], [9.14, 9.883, 20.331], [0.282, 5.622, 22.138], [3.72, 9.456, 19.57], [7.711, 1.287, 13.801], [0.224, 5.433, 19.763], [9.362, 6.944, 19.942], [3.496, 5.168, 17.996], [8.805, 0.353, 16.035], [6.867, 0.406, 15.724], [6.601, 7.731, 19.244], [0.279, 8.347, 21.938], [7.288, 7.102, 23.53], [2.146, 6.57, 17.156], [7.289, 8.346, 21.94], [2.299, 3.779, 12.579], [10.087, 1.424, 14.123], [5.598, 7.638, 16.794], [2.021, 5.138, 15.719], [8.889, 8.709, 18.043], [1.075, 9.31, 12.437], [0.422, 7.314, 16.32], [1.695, 7.958, 14.175], [3.741, 4.095, 14.33], [9.9, 3.605, 15.41], [6.302, 9.985, 17.409], [5.132, 10.301, 10.426], [9.778, 1.83, 19.799], [6.836, 9.319, 12.137], [8.917, 5.768, 16.084], [7.092, 7.674, 10.364], [5.752, 2.202, 19.912]]}, "structure_after_r2SCAN": {"cell_angstrom": [10.5, 10.5, 29.0], "elements": "O O O O O O Si Si Si O O O Si O Si Si Si Si O O O O O Si O O O Si O O Si O O O Si O O O Si O O Si O O O O O Si Si O Si O O O O O Si O O Si O Si O Si Si Si O O Si O O O O Hf Hf O Hf Hf O O Hf O O O Hf O O O O O O O Hf O Hf O O O O O Hf Hf O O O Hf Hf Hf O Hf O Hf O O O Hf O Hf O O O O O Hf O O O O O Hf O O Hf O Hf O O O Hf O O Hf Hf O O Sr Sr O O O O Nd Sr O O O Sr O Nd Sr Sr", "tags": "11001100000011010001100001110101101101101100000100001011100001010101011112222112122221212122212121222122211211112112121221211112221211111111221211111111111111111", "positions_angstrom": [[8.649, 7.014, 12.279], [3.94, 7.539, 10.618], [2.245, 6.961, 5.832], [9.739, 0.756, 5.045], [1.198, 1.108, 11.042], [7.598, 10.263, 9.449], [4.377, 3.445, 6.613], [8.325, 4.834, 6.394], [2.793, 5.748, 6.76], [3.972, 4.904, 5.981], [1.731, 2.239, 8.684], [9.006, 8.667, 5.373], [5.42, 10.173, 12.047], [4.25, 9.169, 12.616], [6.05, 4.673, 8.622], [8.601, 0.797, 10.286], [5.438, 9.182, 6.45], [8.047, 7.608, 6.17], [8.058, 1.578, 6.816], [0.636, 3.663, 10.477], [2.784, 5.218, 10.323], [2.16, 9.079, 7.583], [0.265, 2.458, 6.622], [9.608, 6.411, 8.405], [4.755, 3.789, 8.174], [6.97, 4.073, 9.789], [5.862, 7.052, 12.395], [0.537, 10.103, 11.188], [3.973, 8.956, 5.774], [8.705, 4.379, 11.741], [6.451, 1.424, 6.694], [7.705, 1.945, 10.962], [7.041, 6.733, 15.067], [10.213, 9.863, 7.252], [9.438, 5.842, 11.546], [0.529, 5.797, 11.795], [1.187, 9.284, 5.175], [5.411, 5.976, 9.346], [6.301, 2.192, 13.427], [9.506, 5.06, 7.506], [9.19, 6.2, 9.928], [1.639, 4.625, 11.384], [5.422, 9.258, 8.093], [1.712, 4.614, 7.232], [3.032, 2.526, 6.5], [6.487, 8.022, 6.043], [5.645, 2.652, 5.982], [3.777, 6.285, 9.624], [9.346, 2.083, 5.956], [3.34, 6.514, 8.073], [2.411, 8.58, 6.047], [6.914, 4.845, 7.24], [9.421, 10.415, 11.36], [8.411, 7.38, 7.779], [0.618, 9.413, 9.711], [3.29, 6.77, 13.164], [0.696, 2.161, 9.92], [0.404, 7.352, 8.176], [8.251, 6.157, 5.457], [1.647, 2.975, 7.254], [6.047, 0.08, 5.89], [4.342, 7.541, 12.254], [5.942, 1.275, 8.227], [7.421, 3.516, 11.246], [10.173, 9.781, 5.631], [5.981, 10.439, 9.095], [8.738, 3.546, 5.472], [5.295, 1.13, 12.693], [0.667, 8.96, 8.196], [6.295, 3.521, 12.425], [9.723, 1.619, 9.407], [5.711, 2.373, 14.931], [7.728, 6.202, 17.904], [2.189, 5.237, 22.43], [9.186, 5.231, 22.436], [0.437, 1.096, 22.138], [0.442, 7.821, 23.531], [7.512, 10.329, 19.123], [5.653, 10.788, 20.246], [7.44, 6.346, 22.151], [1.09, 4.064, 16.528], [7.44, 1.097, 22.145], [5.692, 6.677, 23.962], [0.422, 3.818, 21.947], [3.938, 2.568, 23.531], [0.394, 5.429, 17.918], [2.187, 1.428, 23.948], [5.764, 5.574, 20.248], [5.686, 3.865, 23.916], [6.509, 9.565, 14.83], [2.197, 9.121, 23.894], [3.956, 9.07, 21.943], [0.434, 2.569, 23.53], [2.194, 2.654, 15.574], [3.947, 7.823, 23.531], [1.417, 7.683, 19.025], [9.193, 9.118, 23.908], [9.122, 8.453, 14.823], [2.193, 6.681, 23.954], [2.181, 3.867, 23.897], [5.693, 10.482, 22.427], [0.215, 9.3, 19.592], [9.189, 1.423, 23.956], [3.942, 1.097, 22.136], [5.697, 9.119, 23.906], [10.041, 9.6, 16.326], [7.444, 8.101, 13.756], [5.692, 5.232, 22.439], [1.146, 10.518, 15.336], [3.968, 6.412, 19.808], [2.233, 5.473, 20.365], [7.637, 6.728, 19.748], [5.684, 1.422, 23.954], [0.851, 10.242, 17.892], [2.056, 10.294, 20.31], [7.436, 2.569, 23.538], [7.757, 1.825, 19.014], [9.188, 10.482, 22.429], [3.993, 8.211, 18.941], [9.195, 6.675, 23.96], [3.946, 3.818, 21.95], [3.399, 8.215, 16.09], [3.944, 6.345, 22.146], [2.023, 1.102, 16.926], [3.64, 0.698, 18.0], [9.154, 5.097, 20.303], [1.016, 2.528, 17.909], [9.18, 3.866, 23.914], [7.434, 3.816, 21.953], [2.191, 10.487, 22.423], [9.299, 10.562, 20.32], [0.439, 6.343, 22.145], [3.884, 10.062, 19.57], [7.78, 1.649, 13.71], [0.361, 6.092, 19.779], [9.513, 7.612, 20.023], [3.713, 5.732, 18.051], [8.956, 0.746, 15.895], [7.001, 0.753, 15.657], [6.712, 8.372, 19.318], [0.436, 9.068, 21.945], [7.445, 7.823, 23.538], [2.323, 7.05, 17.189], [7.446, 9.067, 21.948], [2.214, 3.857, 12.613], [10.227, 1.99, 14.133], [5.81, 8.055, 16.883], [2.216, 5.563, 15.791], [9.043, 9.28, 18.046], [1.11, 9.284, 12.372], [0.618, 7.756, 16.212], [1.944, 8.362, 14.268], [3.744, 4.386, 14.288], [9.991, 4.148, 15.446], [6.483, 10.469, 17.389], [5.12, 10.379, 10.421], [9.917, 2.513, 19.795], [6.854, 9.458, 12.11], [9.064, 6.253, 16.105], [7.081, 7.715, 10.4], [5.984, 2.865, 19.964]]}, "notes_on_the_results": {"known_limit": "Where our DFT code holds a lanthanide's 4f shell in the core, it uses pslibrary's PAW files with an added f projector. That projector was set by agreement with VASP, so a repeat in VASP isn't wholly independent. "}, "run_times": ["melt and quench of 2 cells with the learned potential PET-MAD, 64 runs (161 atoms): 1,930 to 5,712 s each on 4 vCPUs (AMD EPYC, Intel Xeon).", "r²SCAN relaxation in our DFT code, 128 runs (161 atoms): 146 to 1,354 s each on 16 vCPUs (AMD EPYC, Intel Xeon).", "HSE06 single point in our DFT code, 4 runs (161 atoms): 535 to 1,103 s each on 16 vCPUs (AMD EPYC, Intel Xeon)."]}